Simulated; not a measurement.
{"fragment": "AlCpCl2", "formula": "AlC5H5Cl2", "abbreviations": {"Cp": "cyclopentadienyl, C5H5"}, "face": "RhAl(110)", "about": "Part of a network of reactions for the thermal atomic layer deposition of RhAl on itself. The slab was cut from the crystal at rev-vdW-DF2's lattice (a = 2.990 Å), and is 6.4 Å thick, with its lowest 50% of atoms held and Al and Rh outermost. In rev-vdW-DF2 it had the lowest surface energy of 8 endings of 5 low-index faces that aren't polar, each in its smallest cell, at chemical potentials midway between those of the film's equilibria with its two neighbouring solids. In rev-vdW-DF2's tests of this slab with Cl, CO and an adatom, a finer k-mesh than the energies' moved an energy of adsorption by up to 0.04 eV (2.3%), a wider cell (where the site was the same) by 0.009 eV (0.5%), and more held layers by 0.06 eV (3.7%), where the percentages are of those energies' mean size.", "method": "Plane-wave PAW DFT. rev-vdW-DF2 made the structures and vibrations, from starts that learned potentials proposed, and r²SCAN+rVV10, optB88-vdW and RPBE are single points on those structures. optB88-vdW is close kin to rev-vdW-DF2, so their agreement shows little, and RPBE has no dispersion, so it binds large fragments too weakly. A star marks what is adsorbed. Each fragment is alone in its cell on a clean face, where a film that grows is crowded and rough. Energies are electronic, with no zero-point energy unless they say so. The slab is Al32Rh32, with its lowest 32 atoms held, in a cell of 1.01 nm² by 22.5 Å, with a dipole correction. Its k-mesh is 2×2 shifted for structures and 3×3 for energies, which are extrapolated from a Gaussian smearing of 0.2 eV. Each energy had a search for lower electronic states. rev-vdW-DF2's also tested for a magnet, and the other methods have spin only where it found one. Free molecules and solids were relaxed in rev-vdW-DF2 too, in cells and meshes of their own, and each method has one cutoff for them and the slab. Atoms count as bonded within 1.22 times the sum of their covalent radii plus 0.1 Å, and hollows of different stacking aren't told apart. Wavenumbers are with the slab held still, so by the reduced mass the stretch of a bond to one of its atoms is too low, by up to about half where that atom is much the lighter.", "search": "The learned potential PET-MAD relaxed 112 starts, which were made by docking it at random sites. It then tried 96 changes to the lowest. Another learned potential relaxed 144 more starts. DFT relaxed 3 of the proposed structures.", "known_errors": ["Against 9 binding energies of H, O and small molecules on Ru, Rh and Ir, derived from measurements, the mean absolute error was 0.33 eV (29% of the mean size) in rev-vdW-DF2, 0.49 (43%) in r²SCAN+rVV10, 0.33 (29%) in optB88-vdW and 0.29 (25%) in RPBE. In rev-vdW-DF2, all of them were too strong. RPBE's error is mostly that of NH₃ and two alkanes, which it binds too weakly or not at all. In rev-vdW-DF2, 7 differences between them of over 0.2 eV (0.61 on average) were 25% off, and 100% had the right sign. So rev-vdW-DF2 missed our pass mark (0.2 eV and 25%, with differences under 50% off and 85% right in sign). Trends between faces are barely tested. No measured case had a halogen, a precursor or a large ligand, or was on Mo or a compound.", "In all 26 whole reactions that were checked against tabulated enthalpies (of metal halides, carbonyls and RuO₄), all four methods put the way from the gaseous precursor to the film too far uphill, by a mean 1.6 to 1.9 eV a molecule (47% to 57% of the mean size). Their spread doesn't show this error, and how it's shared among the steps is unknown.", "A random 75 early fragments were searched again, about three times as hard and from another seed. In rev-vdW-DF2 that found a state over 0.1 eV lower (3% of a mean formation energy) in 6 of them, by at most 0.8 eV. The larger ones among them had had about 50 to 65 starts on PET-MAD, where later ones have 112."], "first_starts_that_became_something_else_on_PET-MAD": {"AlCpCl* + Cl*": 52, "Al(Cp)* + 2 Cl*": 19}, "adsorption_energy_eV": {"reaction": "AlCpCl2(g) → AlCpCl2*", "rev-vdW-DF2": -2.69, "r²SCAN+rVV10": -2.99, "optB88-vdW": -2.53, "RPBE": -0.88, "range": "2.11 eV, 93% of their mean size (0.46 eV without RPBE)", "signs": "agree"}, "formation_energy_eV": {"reaction": "Al(solid) + 5 CH4(g) + 2 HCl(g) → AlCpCl2* + 8.5 H2(g)", "rev-vdW-DF2": 0.96, "r²SCAN+rVV10": 1.23, "optB88-vdW": 0.89, "RPBE": 3.55, "range": "2.66 eV, 160% of their mean size (0.34 eV without RPBE)", "signs": "agree"}, "desorption": {"about": "Whole, by detailed balance with an ideal gas, assuming that every collision sticks with no barrier, on 15 sites a nm². It may react sooner. The adsorbate's atoms vibrate harmonically on a rigid slab, with imaginary modes and those under 50 cm⁻¹ raised to that, which understates the entropy of what is loosely bound.", "°C": [200, 300, 400], "rev-vdW-DF2_zero_point_change_on_adsorbing_eV": -0.03, "free_energy_of_adsorption_at_10_Pa_eV": {"rev-vdW-DF2": [-1.25, -0.95, -0.66], "r²SCAN+rVV10": [-1.55, -1.25, -0.95], "optB88-vdW": [-1.09, -0.79, -0.49], "RPBE": [0.56, 0.86, 1.16]}, "log10_rate_constant_per_s": {"rev-vdW-DF2": [-9.6, -4.6, -1.2], "r²SCAN+rVV10": [-12.7, -7.2, -3.4], "optB88-vdW": [-7.8, -3.2, 0.0], "RPBE": [9.7, 11.3, 12.4], "range": [22.4, 18.5, 15.8], "range_without_RPBE": [4.9, 4.0, 3.4]}}, "in_rev-vdW-DF2": {"bonded": "Al to 1 Al and 2 Rh; C to 1 Rh (×4); C to 1 Al; Cl to 1 Rh", "bonds_to_the_slab_Å": {"Al1–Rh(s)": [2.44, 3.04], "Al1–Al(s)": [2.68], "C2–Rh(s)": [2.28], "C4–Rh(s)": [2.25], "C6–Rh(s)": [2.28], "C8–Rh(s)": [2.25], "C10–Al(s)": [2.34], "Cl13–Rh(s)": [2.58]}, "own_bonds_Å": {"C2–C4": 1.43, "C4–C6": 1.48, "C6–C8": 1.43, "Al1–C10": 2.16, "C2–C10": 1.51, "C8–C10": 1.51, "Al1–Cl12": 2.15, "Al1–Cl13": 2.26}, "bader_charge_e": -0.3, "bader_charges_e": {"Al1": 2.17, "C2": -0.13, "C4": -0.14, "C6": -0.15, "C8": -0.12, "C10": -0.69, "Cl12": -0.82, "Cl13": -0.72}, "work_function_eV": {"clean": 5.05, "with_it": 4.99}, "d_band_centre_of_the_bonded_atoms_when_clean_eV": -1.61, "largest_move_of_a_slab_atom_Å": 0.15, "wavenumbers_cm-1": "41 71 82 94 132 149 159 199 228 243 268 321 349 361 489 547 565 750 757 810 813 871 912 923 951 961 993 1032 1043 1143 1221 1288 1319 1356 2845 3072 3079 3087 3094", "poses_and_their_eV_above_it_on_the_structures_mesh": [["Al to 1 Al and 2 Rh; C to 1 Rh (×4); C to 1 Al; Cl to 1 Rh", 0.0], ["Al to 1 Rh; C to 1 Rh; Cl to 1 Rh", 0.33]], "structure_Å": "Al1 0.00 0.00 2.05; C2 3.37 -0.30 2.06; H3 3.64 0.66 2.49; C4 4.30 -1.39 2.02; H5 5.30 -1.35 2.44; C6 3.52 -2.66 2.02; H7 3.94 -3.59 2.41; C8 2.13 -2.33 2.09; H9 1.41 -3.02 2.53; C10 1.97 -0.85 2.27; H11 1.71 -0.64 3.34; Cl12 -1.03 -0.71 3.80; Cl13 0.67 2.12 2.46; Al(s) 1.64 -0.49 -0.02; Rh(s) -0.92 -0.45 -0.17; Rh(s) 0.81 1.98 -0.11; Rh(s) 4.23 -0.51 -0.04; Rh(s) 2.57 -2.92 -0.04"}, "notes_on_the_results": {"doubts": ["It has a ring that lies on the slab, and holds its Al by only one carbon, so it's well on the way to splitting."]}, "run_times": ["a search for a fragment's poses with the learned potential PET-MAD (77 atoms): 564 s on 16 vCPUs (AMD EPYC).", "relaxations with a learned potential, and not DFT (77 atoms): 16 s on one shared H100.", "rev-vdW-DF2 relaxation of a slab, 4 runs (64 to 77 atoms): 21 to 243 s each on 16 vCPUs (AMD EPYC).", "rev-vdW-DF2 single point on a slab, with a search for lower electronic states, 3 runs (64 to 77 atoms): 12 to 471 s each on 16 vCPUs (AMD EPYC, Intel Xeon).", "r²SCAN+rVV10 single point on a slab, with a search for lower electronic states, 2 runs (64 to 77 atoms): 55 to 203 s each on 16 vCPUs (AMD EPYC, Intel Xeon).", "optB88-vdW single point on a slab, with a search for lower electronic states, 2 runs (64 to 77 atoms): 19 to 42 s each on 16 vCPUs (AMD EPYC).", "RPBE single point on a slab, with a search for lower electronic states, 2 runs (64 to 77 atoms): 16 to 34 s each on 16 vCPUs (AMD EPYC).", "rev-vdW-DF2 force constants of an adsorbate by finite differences in the DFT code, 3 runs (77 atoms): 294 to 771 s each on 16 vCPUs (AMD EPYC, Intel Xeon)."]}